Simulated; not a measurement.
{"series": "Quadrupole couplings: perfect cells of amorphous In–Ga–Zn oxides with In:Ga = 2:1", "what_changes": "Zn's share of the cations, and the rate of cooling where the members' names differ in it", "about": "These values are gathered from the members' own records, and the series may have further members that aren't given here. A pair of members is compared in the methods that have both. The methods disagree on it if two put it in opposite orders, each by more than any stated margin, and it's otherwise too close to tell if one is within that margin. Signs are counted likewise. A percentage is null where the mean size is within the margin. Agreement between methods doesn't show that they're right.", "quantities": [{"quantity": "the mean over a film of the mean size of ¹¹⁵In's C_Q over a cell's atoms, in MHz", "methods_and_checks": ["Plane-wave PAW DFT in VASP 6.6.1, with the potentials In_d, Ga_d_GW, Zn, O and H, at 450 eV, in a periodic amorphous cell of about 72 metal atoms, made self-consistent at the one k-point (¼, ¼, ¼). Each run begins with a rough one in PBEsol, which in a charged cell gives a BRMIX warning, as it starts from neutral atoms. Every run is a single point at a structure that r²SCAN relaxed in our DFT code, in a cell that a learned potential had quenched. r²SCAN and LAK are meta-GGAs, and HSE06 is a screened hybrid. A quadrupole coupling, as NMR sees it, is C_Q = eQV_zz/h, where V_zz is the largest principal value in size of the electric field gradient at the nucleus, with the atoms at rest and no spin. η is that tensor's asymmetry, from 0 to 1, and near 1 the sign of C_Q means little. Q is 2.85783 for ²H, −25.58 for ¹⁷O, 772 for ¹¹⁵In, 107 for ⁷¹Ga and 122 for ⁶⁷Zn, in mb (Pyykkö, Mol. Phys. 116, 1328, 2018), the last good to 8%. The cores are frozen, so their polarisation is left out. Semicore r²SCAN frees the s and p shells under the metals' d shells, with their _sv_GW potentials at 520 eV. In, Ga and Zn count as bonded to O within 2.65, 2.35 and 2.5 Å, and to H within 2.45, 2.2 and 2.25, and H to O within 1.3. Against PySCF's r²SCAN with all electrons in 11 small molecules, the gradients at In, Ga and Zn were on average 10 to 12% too small with the usual potentials, and 2 to 4% with semicore ones, which free the next s and p shells. With either they were about 4% too small at O, and 3% too large at H. In four cells of amorphous InGaZnO₄, semicore potentials raised In's by 10%, Ga's by 9% and Zn's by 4%. No value here is corrected for that. In five defects' cells with the usual potentials, a cutoff of 600 eV or four k-points moved an element's in r²SCAN by under 1% on average. No larger cell was tried, and no second code has repeated a film. Against seven measured couplings of Zn, Ga and O in crystalline oxides and hydroxides, r²SCAN's median miss was 20%, which misses our bar of 15%, LAK's 20% and HSE06's 18%. r²SCAN's were 20 to 26% too small at three Ga, 43% at the one Zn, and up to 17% too large at three O. With semicore potentials, which we tried afterwards, its median miss was 18%. We found none at In or H, or in a film. The methods share their atoms, so they can agree on a difference that is only the sample's scatter."], "members": [{"member": "In:Ga:Zn = 2:1:0, cooled at 10 K/ps", "note": "Over 8 values, with a standard error of about 4.", "r²SCAN": 203.0, "LAK": 202.0, "HSE06": 214.0, "semicore r²SCAN": 220.0}, {"member": "In:Ga:Zn = 2:1:1, cooled at 10 K/ps", "note": "Over 8 values, with a standard error of about 3.", "r²SCAN": 197.0, "LAK": 195.0, "HSE06": 208.0, "semicore r²SCAN": 215.0}, {"member": "In:Ga:Zn = 4:2:3, cooled at 10 K/ps", "note": "Over 6 values, with a standard error of about 4.", "r²SCAN": 198.0, "LAK": 196.0, "HSE06": 209.0, "semicore r²SCAN": 216.0}, {"member": "In:Ga:Zn = 2:1:2, cooled at 10 K/ps", "note": "Over 7 values, with a standard error of about 3.", "r²SCAN": 198.0, "LAK": 196.0, "HSE06": 209.0, "semicore r²SCAN": 216.0}, {"member": "In:Ga:Zn = 2:1:3, cooled at 10 K/ps", "note": "Over 7 values, with a standard error of about 6.", "r²SCAN": 201.0, "LAK": 199.0, "HSE06": 212.0, "semicore r²SCAN": 219.0}], "agreement": {"margin": 8.0, "all methods": {"on_each_member's_sign": {"agree": 5, "disagree": 0}, "on_each_pair's_order": {"agree": 0, "disagree": 0, "too_close_to_tell": 10}}, "LAK against r²SCAN": {"on_each_member's_sign": {"agree": 5, "disagree": 0}, "on_each_pair's_order": {"agree": 0, "disagree": 0, "too_close_to_tell": 10}, "mean_difference": -1.8, "mean_absolute_difference_as_percent_of_the_mean_size": 0.9, "mean_absolute_difference_in_changes_between_members_as_percent_of_their_mean_size": null}, "HSE06 against r²SCAN": {"on_each_member's_sign": {"agree": 5, "disagree": 0}, "on_each_pair's_order": {"agree": 0, "disagree": 0, "too_close_to_tell": 10}, "mean_difference": 11.0, "mean_absolute_difference_as_percent_of_the_mean_size": 5.5, "mean_absolute_difference_in_changes_between_members_as_percent_of_their_mean_size": null}, "semicore r²SCAN against r²SCAN": {"on_each_member's_sign": {"agree": 5, "disagree": 0}, "on_each_pair's_order": {"agree": 0, "disagree": 0, "too_close_to_tell": 10}, "mean_difference": 17.8, "mean_absolute_difference_as_percent_of_the_mean_size": 8.9, "mean_absolute_difference_in_changes_between_members_as_percent_of_their_mean_size": null}}}, {"quantity": "the mean over a film of the mean size of ¹⁷O's C_Q over a cell's atoms, in MHz", "methods_and_checks": ["Plane-wave PAW DFT in VASP 6.6.1, with the potentials In_d, Ga_d_GW, Zn, O and H, at 450 eV, in a periodic amorphous cell of about 72 metal atoms, made self-consistent at the one k-point (¼, ¼, ¼). Each run begins with a rough one in PBEsol, which in a charged cell gives a BRMIX warning, as it starts from neutral atoms. Every run is a single point at a structure that r²SCAN relaxed in our DFT code, in a cell that a learned potential had quenched. r²SCAN and LAK are meta-GGAs, and HSE06 is a screened hybrid. A quadrupole coupling, as NMR sees it, is C_Q = eQV_zz/h, where V_zz is the largest principal value in size of the electric field gradient at the nucleus, with the atoms at rest and no spin. η is that tensor's asymmetry, from 0 to 1, and near 1 the sign of C_Q means little. Q is 2.85783 for ²H, −25.58 for ¹⁷O, 772 for ¹¹⁵In, 107 for ⁷¹Ga and 122 for ⁶⁷Zn, in mb (Pyykkö, Mol. Phys. 116, 1328, 2018), the last good to 8%. The cores are frozen, so their polarisation is left out. Semicore r²SCAN frees the s and p shells under the metals' d shells, with their _sv_GW potentials at 520 eV. In, Ga and Zn count as bonded to O within 2.65, 2.35 and 2.5 Å, and to H within 2.45, 2.2 and 2.25, and H to O within 1.3. Against PySCF's r²SCAN with all electrons in 11 small molecules, the gradients at In, Ga and Zn were on average 10 to 12% too small with the usual potentials, and 2 to 4% with semicore ones, which free the next s and p shells. With either they were about 4% too small at O, and 3% too large at H. In four cells of amorphous InGaZnO₄, semicore potentials raised In's by 10%, Ga's by 9% and Zn's by 4%. No value here is corrected for that. In five defects' cells with the usual potentials, a cutoff of 600 eV or four k-points moved an element's in r²SCAN by under 1% on average. No larger cell was tried, and no second code has repeated a film. Against seven measured couplings of Zn, Ga and O in crystalline oxides and hydroxides, r²SCAN's median miss was 20%, which misses our bar of 15%, LAK's 20% and HSE06's 18%. r²SCAN's were 20 to 26% too small at three Ga, 43% at the one Zn, and up to 17% too large at three O. With semicore potentials, which we tried afterwards, its median miss was 18%. We found none at In or H, or in a film. The methods share their atoms, so they can agree on a difference that is only the sample's scatter."], "members": [{"member": "In:Ga:Zn = 2:1:0, cooled at 10 K/ps", "note": "Over 8 values, with a standard error of about 0.07.", "r²SCAN": 3.56, "LAK": 3.33, "HSE06": 3.72, "semicore r²SCAN": 3.56}, {"member": "In:Ga:Zn = 2:1:1, cooled at 10 K/ps", "note": "Over 8 values, with a standard error of about 0.07.", "r²SCAN": 3.5, "LAK": 3.27, "HSE06": 3.67, "semicore r²SCAN": 3.5}, {"member": "In:Ga:Zn = 4:2:3, cooled at 10 K/ps", "note": "Over 6 values, with a standard error of about 0.05.", "r²SCAN": 3.44, "LAK": 3.22, "HSE06": 3.59, "semicore r²SCAN": 3.43}, {"member": "In:Ga:Zn = 2:1:2, cooled at 10 K/ps", "note": "Over 7 values, with a standard error of about 0.05.", "r²SCAN": 3.24, "LAK": 3.04, "HSE06": 3.4, "semicore r²SCAN": 3.24}, {"member": "In:Ga:Zn = 2:1:3, cooled at 10 K/ps", "note": "Over 7 values, with a standard error of about 0.04.", "r²SCAN": 3.11, "LAK": 2.93, "HSE06": 3.25, "semicore r²SCAN": 3.11}], "agreement": {"margin": 0.1, "all methods": {"on_each_member's_sign": {"agree": 5, "disagree": 0}, "on_each_pair's_order": {"agree": 8, "disagree": 0, "too_close_to_tell": 2}}, "LAK against r²SCAN": {"on_each_member's_sign": {"agree": 5, "disagree": 0}, "on_each_pair's_order": {"agree": 8, "disagree": 0, "too_close_to_tell": 2}, "mean_difference": -0.212, "mean_absolute_difference_as_percent_of_the_mean_size": 6.3, "mean_absolute_difference_in_changes_between_members_as_percent_of_their_mean_size": 11.2}, "HSE06 against r²SCAN": {"on_each_member's_sign": {"agree": 5, "disagree": 0}, "on_each_pair's_order": {"agree": 8, "disagree": 0, "too_close_to_tell": 2}, "mean_difference": 0.156, "mean_absolute_difference_as_percent_of_the_mean_size": 4.6, "mean_absolute_difference_in_changes_between_members_as_percent_of_their_mean_size": 6.0}, "semicore r²SCAN against r²SCAN": {"on_each_member's_sign": {"agree": 5, "disagree": 0}, "on_each_pair's_order": {"agree": 8, "disagree": 0, "too_close_to_tell": 2}, "mean_difference": -0.002, "mean_absolute_difference_as_percent_of_the_mean_size": 0.1, "mean_absolute_difference_in_changes_between_members_as_percent_of_their_mean_size": 1.7}}}, {"quantity": "the mean over a film of the mean size of ⁷¹Ga's C_Q over a cell's atoms, in MHz", "methods_and_checks": ["Plane-wave PAW DFT in VASP 6.6.1, with the potentials In_d, Ga_d_GW, Zn, O and H, at 450 eV, in a periodic amorphous cell of about 72 metal atoms, made self-consistent at the one k-point (¼, ¼, ¼). Each run begins with a rough one in PBEsol, which in a charged cell gives a BRMIX warning, as it starts from neutral atoms. Every run is a single point at a structure that r²SCAN relaxed in our DFT code, in a cell that a learned potential had quenched. r²SCAN and LAK are meta-GGAs, and HSE06 is a screened hybrid. A quadrupole coupling, as NMR sees it, is C_Q = eQV_zz/h, where V_zz is the largest principal value in size of the electric field gradient at the nucleus, with the atoms at rest and no spin. η is that tensor's asymmetry, from 0 to 1, and near 1 the sign of C_Q means little. Q is 2.85783 for ²H, −25.58 for ¹⁷O, 772 for ¹¹⁵In, 107 for ⁷¹Ga and 122 for ⁶⁷Zn, in mb (Pyykkö, Mol. Phys. 116, 1328, 2018), the last good to 8%. The cores are frozen, so their polarisation is left out. Semicore r²SCAN frees the s and p shells under the metals' d shells, with their _sv_GW potentials at 520 eV. In, Ga and Zn count as bonded to O within 2.65, 2.35 and 2.5 Å, and to H within 2.45, 2.2 and 2.25, and H to O within 1.3. Against PySCF's r²SCAN with all electrons in 11 small molecules, the gradients at In, Ga and Zn were on average 10 to 12% too small with the usual potentials, and 2 to 4% with semicore ones, which free the next s and p shells. With either they were about 4% too small at O, and 3% too large at H. In four cells of amorphous InGaZnO₄, semicore potentials raised In's by 10%, Ga's by 9% and Zn's by 4%. No value here is corrected for that. In five defects' cells with the usual potentials, a cutoff of 600 eV or four k-points moved an element's in r²SCAN by under 1% on average. No larger cell was tried, and no second code has repeated a film. Against seven measured couplings of Zn, Ga and O in crystalline oxides and hydroxides, r²SCAN's median miss was 20%, which misses our bar of 15%, LAK's 20% and HSE06's 18%. r²SCAN's were 20 to 26% too small at three Ga, 43% at the one Zn, and up to 17% too large at three O. With semicore potentials, which we tried afterwards, its median miss was 18%. We found none at In or H, or in a film. The methods share their atoms, so they can agree on a difference that is only the sample's scatter."], "members": [{"member": "In:Ga:Zn = 2:1:0, cooled at 10 K/ps", "note": "Over 8 values, with a standard error of about 0.5.", "r²SCAN": 17.5, "LAK": 17.7, "HSE06": 18.2, "semicore r²SCAN": 19.1}, {"member": "In:Ga:Zn = 2:1:1, cooled at 10 K/ps", "note": "Over 8 values, with a standard error of about 0.4.", "r²SCAN": 16.1, "LAK": 16.2, "HSE06": 16.7, "semicore r²SCAN": 17.5}, {"member": "In:Ga:Zn = 4:2:3, cooled at 10 K/ps", "note": "Over 6 values, with a standard error of about 0.6.", "r²SCAN": 15.4, "LAK": 15.5, "HSE06": 16.1, "semicore r²SCAN": 16.8}, {"member": "In:Ga:Zn = 2:1:2, cooled at 10 K/ps", "note": "Over 7 values, with a standard error of about 0.4.", "r²SCAN": 16.5, "LAK": 16.5, "HSE06": 17.1, "semicore r²SCAN": 17.9}, {"member": "In:Ga:Zn = 2:1:3, cooled at 10 K/ps", "note": "Over 7 values, with a standard error of about 0.4.", "r²SCAN": 15.0, "LAK": 15.1, "HSE06": 15.6, "semicore r²SCAN": 16.3}], "agreement": {"margin": 0.8, "all methods": {"on_each_member's_sign": {"agree": 5, "disagree": 0}, "on_each_pair's_order": {"agree": 7, "disagree": 0, "too_close_to_tell": 3}}, "LAK against r²SCAN": {"on_each_member's_sign": {"agree": 5, "disagree": 0}, "on_each_pair's_order": {"agree": 7, "disagree": 0, "too_close_to_tell": 3}, "mean_difference": 0.1, "mean_absolute_difference_as_percent_of_the_mean_size": 0.6, "mean_absolute_difference_in_changes_between_members_as_percent_of_their_mean_size": 6.6}, "HSE06 against r²SCAN": {"on_each_member's_sign": {"agree": 5, "disagree": 0}, "on_each_pair's_order": {"agree": 7, "disagree": 0, "too_close_to_tell": 3}, "mean_difference": 0.64, "mean_absolute_difference_as_percent_of_the_mean_size": 4.0, "mean_absolute_difference_in_changes_between_members_as_percent_of_their_mean_size": 4.9}, "semicore r²SCAN against r²SCAN": {"on_each_member's_sign": {"agree": 5, "disagree": 0}, "on_each_pair's_order": {"agree": 7, "disagree": 0, "too_close_to_tell": 3}, "mean_difference": 1.42, "mean_absolute_difference_as_percent_of_the_mean_size": 8.8, "mean_absolute_difference_in_changes_between_members_as_percent_of_their_mean_size": 9.8}}}, {"quantity": "the mean over a film of the mean size of ⁶⁷Zn's C_Q over a cell's atoms, in MHz", "methods_and_checks": ["Plane-wave PAW DFT in VASP 6.6.1, with the potentials In_d, Ga_d_GW, Zn, O and H, at 450 eV, in a periodic amorphous cell of about 72 metal atoms, made self-consistent at the one k-point (¼, ¼, ¼). Each run begins with a rough one in PBEsol, which in a charged cell gives a BRMIX warning, as it starts from neutral atoms. Every run is a single point at a structure that r²SCAN relaxed in our DFT code, in a cell that a learned potential had quenched. r²SCAN and LAK are meta-GGAs, and HSE06 is a screened hybrid. A quadrupole coupling, as NMR sees it, is C_Q = eQV_zz/h, where V_zz is the largest principal value in size of the electric field gradient at the nucleus, with the atoms at rest and no spin. η is that tensor's asymmetry, from 0 to 1, and near 1 the sign of C_Q means little. Q is 2.85783 for ²H, −25.58 for ¹⁷O, 772 for ¹¹⁵In, 107 for ⁷¹Ga and 122 for ⁶⁷Zn, in mb (Pyykkö, Mol. Phys. 116, 1328, 2018), the last good to 8%. The cores are frozen, so their polarisation is left out. Semicore r²SCAN frees the s and p shells under the metals' d shells, with their _sv_GW potentials at 520 eV. In, Ga and Zn count as bonded to O within 2.65, 2.35 and 2.5 Å, and to H within 2.45, 2.2 and 2.25, and H to O within 1.3. Against PySCF's r²SCAN with all electrons in 11 small molecules, the gradients at In, Ga and Zn were on average 10 to 12% too small with the usual potentials, and 2 to 4% with semicore ones, which free the next s and p shells. With either they were about 4% too small at O, and 3% too large at H. In four cells of amorphous InGaZnO₄, semicore potentials raised In's by 10%, Ga's by 9% and Zn's by 4%. No value here is corrected for that. In five defects' cells with the usual potentials, a cutoff of 600 eV or four k-points moved an element's in r²SCAN by under 1% on average. No larger cell was tried, and no second code has repeated a film. Against seven measured couplings of Zn, Ga and O in crystalline oxides and hydroxides, r²SCAN's median miss was 20%, which misses our bar of 15%, LAK's 20% and HSE06's 18%. r²SCAN's were 20 to 26% too small at three Ga, 43% at the one Zn, and up to 17% too large at three O. With semicore potentials, which we tried afterwards, its median miss was 18%. We found none at In or H, or in a film. The methods share their atoms, so they can agree on a difference that is only the sample's scatter."], "members": [{"member": "In:Ga:Zn = 2:1:1, cooled at 10 K/ps", "note": "Over 8 values, with a standard error of about 0.8.", "r²SCAN": 22.6, "LAK": 23.0, "HSE06": 23.2, "semicore r²SCAN": 23.3}, {"member": "In:Ga:Zn = 4:2:3, cooled at 10 K/ps", "note": "Over 6 values, with a standard error of about 0.8.", "r²SCAN": 21.5, "LAK": 21.9, "HSE06": 22.2, "semicore r²SCAN": 22.3}, {"member": "In:Ga:Zn = 2:1:2, cooled at 10 K/ps", "note": "Over 7 values, with a standard error of about 0.7.", "r²SCAN": 20.7, "LAK": 21.0, "HSE06": 21.3, "semicore r²SCAN": 21.4}, {"member": "In:Ga:Zn = 2:1:3, cooled at 10 K/ps", "note": "Over 7 values, with a standard error of about 0.6.", "r²SCAN": 21.2, "LAK": 21.6, "HSE06": 21.8, "semicore r²SCAN": 22.1}], "agreement": {"margin": 1.1, "all methods": {"on_each_member's_sign": {"agree": 4, "disagree": 0}, "on_each_pair's_order": {"agree": 2, "disagree": 0, "too_close_to_tell": 4}}, "LAK against r²SCAN": {"on_each_member's_sign": {"agree": 4, "disagree": 0}, "on_each_pair's_order": {"agree": 2, "disagree": 0, "too_close_to_tell": 4}, "mean_difference": 0.375, "mean_absolute_difference_as_percent_of_the_mean_size": 1.7, "mean_absolute_difference_in_changes_between_members_as_percent_of_their_mean_size": null}, "HSE06 against r²SCAN": {"on_each_member's_sign": {"agree": 4, "disagree": 0}, "on_each_pair's_order": {"agree": 2, "disagree": 0, "too_close_to_tell": 4}, "mean_difference": 0.625, "mean_absolute_difference_as_percent_of_the_mean_size": 2.9, "mean_absolute_difference_in_changes_between_members_as_percent_of_their_mean_size": null}, "semicore r²SCAN against r²SCAN": {"on_each_member's_sign": {"agree": 4, "disagree": 0}, "on_each_pair's_order": {"agree": 2, "disagree": 0, "too_close_to_tell": 4}, "mean_difference": 0.775, "mean_absolute_difference_as_percent_of_the_mean_size": 3.6, "mean_absolute_difference_in_changes_between_members_as_percent_of_their_mean_size": null}}}]}